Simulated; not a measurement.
{"formula": "Rb3Ce2CdS6", "space_group": "C2/m", "property": "orbital make-up of the electronic states", "method": {"name": "r²SCAN+rVV10, with Löwdin's projections of the states", "program": "our DFT code", "known_error": "In our tests on 61 crystals, our DFT code and VASP agreed within 0.05 eV on a centre and 1 point on a share nine times in ten, but another choice of orbitals often changes a share by 10 to 60% of itself, and typically moves a centre by 0.1 eV, or by 0.3 for an early metal's d and 0.7 for a metal's p."}, "notes": ["Our DFT code projects the states on free atoms' orbitals, made orthogonal by Löwdin's method, and our own script averages over energy, so counts and shares are approximate.", "A shell's centre is the mean energy of the middle 80% of its filled states, over all its element's atoms, and its marks are the means around their 10% and 90% points. Its count includes its share of the bonds, so a formally empty shell has one too.", "In our tests against measurement (in arXiv:1505.05245 and arXiv:2007.11150), r²SCAN put the d states of Zn and Cd 1.6 to 3.2 eV too high.", "Energies are from the Fermi level, and states are counted down to −12 eV, or −17 for Rb 4p, Ce 5d, Cd 4d and S 3p. A shell may have gaps between its marks, so its centre is a mean and needn't be a level. Weight in a distant band can pull a mark far out, and the centre too.", "Densities of states are of both spins, and are converged to about 5%, except beside narrow peaks and in dips. Those at the Fermi level are averaged over about 0.1 eV, so beside a steep edge they take in its tail.", "The empty d shell of Rb isn't projected on, though those of Ca, Sr and Ba are. So the other atoms' figures take in part of that weight, and can read up to about a fifth higher than they would beside one of those three.", "Most metals' empty p shells aren't projected on, so their neighbours' counts and shares take in part of that weight.", "The d shell of Ce is wide enough to take in part of the neighbours' states, so its weight in the filled states and at the Fermi level can be too high.", "These states are calculated without spin–orbit coupling, which would split Ce 4f and Rb 4p.", "The remaining notes are on the crystal's structure and ground state.", "r²SCAN leaves the 4f electron of trivalent Ce at the Fermi level, which can make an insulator a metal. A partly filled 4f shell has several states in r²SCAN, and a calculation can end in one that is up to 0.1 eV per atom above the lowest.", "r²SCAN+rVV10 can give a metal moments that are too large, or that the real one lacks, and can choose the wrong order."], "caution": "The crystal's structure or ground state is in some doubt; see the notes after the results.", "structure": {"cell": {"a": 7.117, "b": 12.309, "c": 7.962, "beta": 107.22}, "sites": [["Rb", "2a", 0, 0, 0], ["Rb", "4g", 0, 0.3369, 0], ["Ce", "4h", 0, 0.1672, 0.5], ["Cd", "2d", 0, 0.5, 0.5], ["S", "4i", 0.2303, 0, 0.6946], ["S", "8j", 0.233, 0.332, 0.6966]], "relaxed_in": "r²SCAN+rVV10", "starting_structure": "a calculated one from the Alexandria database"}, "values": {"filled_shells": {"Rb 4p": {"electrons_per_atom": 6.0, "centre_eV": -11.18, "lower_mark_eV": -11.8, "upper_mark_eV": -10.9}, "Ce 5d": {"electrons_per_atom": 2.0, "centre_eV": null, "lower_mark_eV": null, "upper_mark_eV": -2.0}, "Ce 4f": {"electrons_per_atom": 1.1, "centre_eV": -0.88, "lower_mark_eV": -2.2, "upper_mark_eV": 0.0}, "Cd 4d": {"electrons_per_atom": 10.0, "centre_eV": -8.38, "lower_mark_eV": -8.4, "upper_mark_eV": -8.3}, "S 3p": {"electrons_per_atom": 4.9, "centre_eV": -2.34, "lower_mark_eV": -3.5, "upper_mark_eV": -1.5}}, "states_at_the_fermi_level_per_eV_per_atom": 0.89, "mean_states_per_eV_per_atom_in_ranges_from_the_fermi_level": {"−1.5 to 0 eV": 0.29, "−0.3 to 0 eV": 0.29, "0 to 0.3 eV": 0.27, "0 to 1.5 eV": 1.36}, "shares_at_the_fermi_level_percent": {"Ce 4f": 100}, "states_at_the_fermi_level_per_eV_per_atom_of_its_element": {"Ce 5d": 0.005, "Ce 4f": 5.34, "Cd 4d": 0.0, "S 3p": 0.003}}, "ground_state": {"method": "r²SCAN+rVV10", "program": "our DFT code", "energy_above_hull_meV_per_atom": 13, "magnetic_order": "antiferromagnetic", "kind_of_order_is_decided_in_this_method": false}, "notes_on_the_results": {"notes": ["Part of Ce 5d lies far down, among the s bands, which pull its lower mark down to −12.2 eV, and can pull its centre too, which comes out at −4.03 eV, so neither is given as a value.", "Within 1.5 eV of the Fermi level the density of states, per eV and atom and averaged over about 0.1 eV, is highest (4.63) at +1.20 eV. It stays above half of that from +1.07 to +1.38 eV. Unaveraged, it is under 0.002, as in a gap or a very light band, from about −1.23 to −0.08 eV.", "The remaining notes are on the crystal's structure and ground state.", "The magnetic order is undecided, since the states that were compared may fill their orbitals differently.", "The ground state's Fermi level lies less than 0.1 eV above a gap of about 1.2 eV, with 2 electrons between them for every 24 atoms, and less than 0.1 eV below a gap of about 0.6 eV, with 2 holes between them for every 24 atoms."]}, "run_times": {"this_property": ["Our DFT code, r²SCAN+rVV10 single point with density of states (24 atoms, 120 k-points, 480-point k-mesh for the density of states, spin-polarised): 16 min on 16 vCPUs (Intel Xeon)."]}}